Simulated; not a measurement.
{"material": "amorphous SiO₂/largely crystalline HfO₂ with an oxide layer of 75% Ta and 25% Ce", "family": "dipole layers between amorphous silica and largely crystalline hafnia", "design": {"dopant": "Ce", "codopant": "Ta", "share": 75}, "added_cations_1e14_per_cm2": {"Ce": 1.81, "Ta": 5.44}, "method": "Learned potentials made this structure. NEP89 quenched the two films, and PET-MAD relaxed them, and then, with every mass set to 25 u, melted the middle of the stack at 5000 K, held it at 3200 K for 4.5 ps, cooled it to 1400 K in 9 ps and then to 100 K, and relaxed it. r²SCAN at 500 eV (PAW, Γ point, dipole correction) then relaxed it for up to 12 steps, towards 0.12 eV/Å. Atoms tagged 0 stayed where the potentials put them, and those tagged 2 moved as one body. The undoped stacks' and crystalline oxides' values were calculated beforehand in the DFT code, with the same PAW files. A threshold shift is the vacuum step of a blank, which is the same stack with a layer of HfO₂, less this stack's.", "check_against_measurements": "This method missed its check: for six elements, differences between mean shifts were 0.32 V off, where 0.25 was allowed and predicting no change gives 0.44. That supports a large change's direction, and not its size. The other quantities are unchecked. No measured shift was compared for Ce.", "limits": "There is no silicon channel, gate metal or fixed charge, and the layer was put at the interface by hand. The potentials have no explicit long-range electrostatics. PET-MAD's energies favour large dipoles more than r²SCAN's do, so it probably exaggerates differences between layers. The slab's free faces can set its gap. The melt's height is fixed by an assumed volume for each oxide, which the added thickness mostly repeats.", "note": "This is one small glass. Its step scatters from glass to glass by 0.6 to 1.2 V, depending on the layer, so only the mean of many is a prediction. A state's shares are as the DFT code divides it among the atoms, and another division would give other shares.", "zero_of_the_shifts": "The blank only adds HfO₂ to HfO₂, which should shift nothing, yet its vacuum step lies 0.26 ± 0.05 V from that of the stack with no layer, for an unknown cause. So the zero of these shifts is unsure by about that much, and those from the blank were mostly more negative than the measured ones.", "threshold_shift_of_all_cells_V": {"mean": -0.377, "standard_error": 0.063, "cells": 125, "mean_from_the_stack_with_no_layer": -0.113}, "r2SCAN": {"vacuum_step_hafnia_less_silica_eV": -0.686, "slab_gap_eV": 1.207, "highest_filled_state_shares": {"O": 0.95, "Si": 0.0, "Hf": 0.05, "Ta": 0.01, "Ce": 0.0}, "lowest_empty_state_shares": {"O": 0.04, "Si": 0.0, "Hf": 0.0, "Ta": 0.0, "Ce": 0.96}, "threshold_shift_V": -0.665, "largest_force_left_eV_per_angstrom": 0.118, "dopants": {"Ce": {"effective_coordination_number": 4.85, "oxygen_bond_angstrom": 2.25, "share_of_its_oxygens_on_Si": 0.18, "share_of_its_oxygens_on_Hf": 0.73}, "Ta": {"effective_coordination_number": 4.96, "oxygen_bond_angstrom": 1.947, "share_of_its_oxygens_on_Si": 0.39, "share_of_its_oxygens_on_Hf": 0.52}}, "Si_O_Si_bridges": 41, "oxygens_on_one_Si": 14, "O_O_bonds": 0}, "structure_from_the_learned_potentials": {"cell_angstrom": [10.5, 10.5, 30.0], "elements": "O O O O Si O O Si O Si O Si O O O O O Si Si O O Si Si Si O Si O O O Si O O O Si Si O O O Si O Si O O Si O Si O O Si O O O O O Si O O O O O O Si O Si Si O O O Si O O Si O O Hf O O O O O Hf O Hf Hf O O O Hf Hf O Hf Hf O O Hf Hf O O O O O O O O O Hf O O Hf Hf O O O O O O O Hf O O O Hf Hf Hf O Hf Hf O O O Hf O O O Hf O O O Hf O Hf O Hf O Ta O O O O Ta O O O Ta O O O O Ta O O Ta O O O Ta Ce O O O Ce", "tags": "111010101100111010101010011111110101000001110000000000011001110011110001112212122212112122222111111122121221212212112121112111222212211221112122111111111111111111111111111", "positions_angstrom": [[0.514, 5.647, 13.471], [8.066, 8.258, 10.013], [2.16, 2.62, 19.438], [5.884, 2.443, 5.732], [8.731, 0.808, 12.773], [0.564, 1.267, 5.648], [3.798, 1.241, 12.352], [8.22, 1.629, 8.533], [8.907, 5.893, 9.301], [4.137, 5.531, 10.785], [4.979, 0.571, 7.498], [3.121, 4.092, 7.915], [8.041, 7.37, 13.279], [2.898, 8.475, 9.722], [10.395, 6.637, 17.446], [8.508, 2.124, 5.493], [9.012, 9.889, 11.865], [9.2, 8.319, 6.11], [1.4, 8.045, 9.233], [8.0, 7.351, 5.504], [5.322, 0.334, 10.242], [5.835, 0.018, 8.751], [9.379, 8.613, 10.93], [1.862, 1.843, 9.01], [3.276, 1.653, 5.864], [4.372, 7.934, 9.209], [8.589, 2.227, 9.998], [3.494, 4.803, 9.42], [2.958, 5.952, 11.831], [3.306, 7.864, 15.803], [10.25, 4.298, 10.856], [0.237, 8.895, 10.049], [7.012, 6.582, 7.781], [10.199, 5.822, 10.252], [3.934, 6.487, 6.402], [1.016, 6.456, 9.558], [9.583, 1.3, 7.729], [5.411, 6.386, 5.708], [4.66, 1.943, 6.682], [0.157, 7.94, 5.46], [6.974, 6.236, 6.18], [8.901, 0.355, 14.304], [0.65, 1.9, 10.042], [9.957, 2.642, 10.809], [1.915, 0.639, 7.918], [9.534, 1.0, 6.126], [1.792, 3.168, 8.047], [2.84, 7.321, 5.543], [8.152, 7.243, 8.741], [7.395, 0.229, 8.344], [2.162, 9.77, 5.657], [4.149, 7.168, 7.844], [7.429, 4.682, 5.861], [3.195, 5.057, 6.627], [1.643, 8.293, 6.04], [3.193, 1.793, 9.88], [4.896, 6.893, 10.305], [9.048, 9.944, 5.859], [7.467, 2.858, 7.774], [9.798, 6.97, 11.471], [5.521, 2.65, 10.883], [4.398, 1.487, 10.872], [4.41, 3.12, 7.772], [1.981, 0.748, 6.273], [3.489, 2.389, 13.498], [9.834, 1.935, 12.263], [5.57, 8.927, 8.794], [1.871, 8.462, 16.262], [7.337, 3.072, 6.166], [9.196, 7.953, 7.713], [1.437, 8.235, 7.637], [8.641, 10.441, 15.883], [3.714, 0.503, 20.449], [0.452, 8.571, 20.978], [2.212, 0.465, 24.112], [0.46, 6.864, 24.536], [5.598, 6.219, 18.926], [2.215, 9.712, 22.527], [7.644, 6.778, 17.17], [5.713, 9.719, 22.524], [9.211, 0.466, 24.11], [5.712, 7.192, 22.725], [9.451, 9.812, 20.351], [5.712, 0.469, 24.108], [8.92, 1.157, 19.507], [7.338, 1.655, 12.608], [5.712, 1.942, 22.718], [7.503, 2.242, 18.198], [7.463, 8.306, 23.008], [7.463, 4.423, 24.481], [5.712, 5.718, 24.112], [0.464, 3.051, 23.01], [3.963, 4.422, 24.484], [0.522, 5.659, 20.369], [7.354, 7.519, 19.013], [1.95, 2.97, 16.225], [0.282, 3.188, 20.878], [4.181, 3.262, 20.839], [0.248, 4.028, 16.029], [2.718, 5.239, 18.595], [0.462, 4.421, 24.481], [9.213, 7.187, 22.715], [7.774, 5.995, 20.214], [7.465, 6.866, 24.534], [6.005, 1.385, 16.908], [7.463, 3.056, 23.007], [2.212, 7.184, 22.721], [2.698, 1.818, 14.76], [3.961, 8.304, 23.011], [9.327, 4.673, 20.477], [7.463, 9.673, 24.482], [0.461, 9.671, 24.478], [7.452, 3.489, 20.872], [2.212, 1.934, 22.72], [0.56, 10.115, 18.75], [3.972, 8.486, 20.718], [3.96, 6.864, 24.54], [5.759, 4.707, 20.437], [9.213, 1.937, 22.72], [5.794, 5.749, 15.128], [5.837, 9.007, 18.522], [2.172, 4.491, 20.38], [3.962, 3.055, 23.009], [3.639, 6.903, 19.104], [5.686, 3.52, 18.77], [2.065, 9.687, 20.319], [2.212, 5.715, 24.113], [5.712, 4.47, 22.526], [3.962, 1.614, 24.536], [3.964, 9.673, 24.485], [4.154, 2.065, 19.093], [7.461, 1.616, 24.533], [9.21, 9.715, 22.524], [7.39, 8.891, 20.744], [5.482, 9.955, 20.447], [9.213, 4.464, 22.523], [0.462, 1.612, 24.539], [9.131, 8.487, 18.829], [9.318, 4.937, 16.923], [3.686, 3.021, 17.262], [9.212, 5.717, 24.107], [5.306, 4.88, 11.743], [0.463, 8.301, 23.007], [2.214, 4.463, 22.528], [0.433, 8.431, 17.564], [2.916, 4.618, 15.255], [9.782, 9.339, 16.282], [4.521, 9.023, 15.646], [7.934, 4.45, 12.627], [5.297, 10.186, 17.037], [2.054, 8.177, 18.851], [3.974, 6.918, 16.958], [7.184, 9.621, 15.975], [6.303, 3.36, 12.431], [3.063, 7.098, 14.38], [8.744, 5.697, 15.05], [7.494, 3.93, 16.999], [2.68, 3.633, 12.854], [2.383, 5.448, 13.613], [0.648, 0.667, 20.799], [9.477, 3.593, 18.67], [9.062, 5.841, 13.258], [0.855, 1.832, 17.458], [3.78, 0.266, 17.867], [3.863, 5.758, 20.776], [0.297, 1.86, 19.251], [5.071, 4.698, 16.826], [6.088, 1.084, 19.478], [5.062, 2.97, 13.792], [8.577, 1.201, 16.855], [6.968, 7.412, 15.276]]}, "structure_after_r2SCAN": {"cell_angstrom": [10.5, 10.5, 30.0], "elements": "O O O O Si O O Si O Si O Si O O O O O Si Si O O Si Si Si O Si O O O Si O O O Si Si O O O Si O Si O O Si O Si O O Si O O O O O Si O O O O O O Si O Si Si O O O Si O O Si O O Hf O O O O O Hf O Hf Hf O O O Hf Hf O Hf Hf O O Hf Hf O O O O O O O O O Hf O O Hf Hf O O O O O O O Hf O O O Hf Hf Hf O Hf Hf O O O Hf O O O Hf O O O Hf O Hf O Hf O Ta O O O O Ta O O O Ta O O O O Ta O O Ta O O O Ta Ce O O O Ce", "tags": "111010101100111010101010011111110101000001110000000000011001110011110001112212122212112122222111111122121221212212112121112111222212211221112122111111111111111111111111111", "positions_angstrom": [[0.451, 5.604, 13.427], [8.05, 8.264, 9.995], [2.052, 2.306, 19.239], [5.884, 2.443, 5.732], [8.688, 0.805, 12.732], [0.564, 1.267, 5.648], [3.779, 1.16, 12.294], [8.22, 1.629, 8.533], [8.911, 5.895, 9.288], [4.083, 5.523, 10.77], [4.979, 0.571, 7.498], [3.121, 4.092, 7.915], [7.982, 7.322, 13.287], [2.894, 8.476, 9.722], [10.312, 6.376, 17.201], [8.508, 2.124, 5.493], [8.98, 9.914, 11.792], [9.2, 8.319, 6.11], [1.397, 8.047, 9.232], [8.0, 7.351, 5.504], [5.353, 0.346, 10.238], [5.835, 0.018, 8.751], [9.37, 8.623, 10.9], [1.862, 1.843, 9.01], [3.276, 1.653, 5.864], [4.365, 7.927, 9.215], [8.597, 2.222, 9.991], [3.486, 4.803, 9.393], [2.84, 5.917, 11.732], [3.335, 7.649, 15.682], [10.247, 4.3, 10.839], [0.234, 8.905, 10.028], [7.012, 6.582, 7.781], [10.198, 5.831, 10.245], [3.934, 6.487, 6.402], [1.009, 6.462, 9.542], [9.583, 1.3, 7.729], [5.411, 6.386, 5.708], [4.66, 1.943, 6.682], [0.157, 7.94, 5.46], [6.974, 6.236, 6.18], [8.866, 0.254, 14.228], [0.661, 1.906, 10.053], [9.955, 2.642, 10.811], [1.915, 0.639, 7.918], [9.534, 1.0, 6.126], [1.792, 3.168, 8.047], [2.84, 7.321, 5.543], [8.152, 7.243, 8.741], [7.395, 0.229, 8.344], [2.162, 9.77, 5.657], [4.149, 7.168, 7.844], [7.429, 4.682, 5.861], [3.195, 5.057, 6.627], [1.643, 8.293, 6.04], [3.214, 1.793, 9.843], [4.876, 6.875, 10.309], [9.048, 9.944, 5.859], [7.467, 2.858, 7.774], [9.778, 6.99, 11.446], [5.506, 2.664, 10.898], [4.404, 1.48, 10.85], [4.41, 3.12, 7.772], [1.981, 0.748, 6.273], [3.416, 2.312, 13.408], [9.812, 1.933, 12.262], [5.555, 8.928, 8.802], [1.868, 8.198, 16.106], [7.337, 3.072, 6.166], [9.196, 7.953, 7.713], [1.437, 8.235, 7.637], [8.62, 10.206, 15.754], [3.645, 0.138, 20.186], [0.345, 8.219, 20.76], [2.105, 0.081, 23.901], [0.352, 6.48, 24.326], [5.521, 5.784, 18.711], [2.108, 9.328, 22.317], [7.516, 6.489, 16.981], [5.606, 9.335, 22.314], [9.104, 0.082, 23.899], [5.605, 6.808, 22.514], [9.344, 9.462, 20.167], [5.605, 0.085, 23.898], [8.813, 0.827, 19.372], [7.302, 1.67, 12.614], [5.605, 1.558, 22.508], [7.43, 1.974, 18.062], [7.356, 7.922, 22.797], [7.356, 4.039, 24.271], [5.605, 5.334, 23.902], [0.357, 2.667, 22.799], [3.856, 4.038, 24.274], [0.373, 5.306, 20.173], [7.245, 7.179, 18.835], [1.812, 2.79, 16.088], [0.162, 2.819, 20.654], [4.086, 2.889, 20.631], [0.099, 3.795, 15.845], [2.535, 4.966, 18.382], [0.355, 4.037, 24.271], [9.106, 6.803, 22.505], [7.664, 5.638, 20.03], [7.358, 6.482, 24.324], [5.943, 1.243, 16.569], [7.356, 2.672, 22.797], [2.105, 6.8, 22.511], [2.54, 1.701, 14.593], [3.854, 7.92, 22.801], [9.198, 4.306, 20.284], [7.356, 9.289, 24.272], [0.354, 9.287, 24.268], [7.336, 3.07, 20.614], [2.105, 1.55, 22.51], [0.477, 9.83, 18.559], [3.88, 8.116, 20.534], [3.853, 6.48, 24.329], [5.645, 4.332, 20.235], [9.106, 1.553, 22.51], [5.808, 5.406, 14.867], [5.646, 8.53, 18.372], [2.038, 4.182, 20.166], [3.855, 2.671, 22.799], [3.576, 6.558, 18.866], [5.592, 3.102, 18.59], [1.956, 9.339, 20.145], [2.105, 5.331, 23.903], [5.605, 4.086, 22.316], [3.854, 1.23, 24.325], [3.856, 9.289, 24.274], [3.992, 1.747, 18.87], [7.354, 1.232, 24.323], [9.103, 9.331, 22.314], [7.291, 8.541, 20.545], [5.356, 9.523, 20.233], [9.106, 4.08, 22.313], [0.355, 1.228, 24.329], [9.032, 8.171, 18.621], [9.197, 4.701, 16.754], [3.586, 2.783, 17.077], [9.105, 5.333, 23.897], [5.202, 4.87, 11.784], [0.356, 7.917, 22.796], [2.107, 4.079, 22.318], [0.386, 8.151, 17.362], [2.781, 4.457, 15.134], [9.784, 9.115, 16.092], [4.575, 8.776, 15.601], [7.875, 4.448, 12.467], [5.335, 10.052, 16.982], [1.98, 7.866, 18.66], [3.985, 6.602, 16.754], [7.182, 9.367, 15.878], [6.233, 3.372, 12.465], [3.151, 6.946, 14.22], [8.618, 5.46, 14.925], [7.342, 3.678, 16.81], [2.652, 3.556, 12.7], [2.316, 5.345, 13.517], [0.554, 0.317, 20.619], [9.306, 3.276, 18.45], [9.005, 5.791, 13.189], [0.754, 1.563, 17.26], [3.681, 0.04, 17.568], [3.756, 5.404, 20.544], [0.182, 1.492, 19.053], [5.108, 4.296, 16.586], [5.977, 0.512, 18.935], [4.964, 2.885, 13.804], [8.531, 0.931, 16.77], [6.737, 7.223, 15.151]]}, "run_times": ["melt and quench of 2 cells with the learned potential PET-MAD, 64 runs (171 atoms): 2,213 to 5,624 s each on 4 vCPUs (AMD EPYC, Intel Xeon).", "r²SCAN relaxation, 128 runs (171 atoms): 453 to 12,162 s each on 16 vCPUs (AMD EPYC, Intel Xeon).", "HSE06 single point, 4 runs (171 atoms): 829 to 1,451 s each on 16 vCPUs (Intel Xeon)."]}